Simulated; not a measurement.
{"formula": "SrSn", "space_group": "Pnma", "property": "relaxed structure and formation energy", "method": {"name": "r²SCAN", "program": "dft", "known_error": "On alloys and other crystals with few anions or none in our tests, it missed measured formation enthalpies by 0.05 eV per atom and volumes by 1.5% on average. Its competing phases and elements may have used any of our builds. Put on one zero, their energies agreed within 0.13 meV per atom in nine of ten, but about one magnetic run in fifty ended in another state."}, "notes": ["A learned potential took the relaxation's first steps, and DFT finished it. No distortion of lower symmetry was looked for, except any that an order of spins or orbitals brings, so the crystal may be unstable against one.", "The values with spin–orbit coupling rest on a further run, with no atom moved. All the others leave it out.", "The hull is built from a list of measured and predicted phases of these elements, in the same method. Most of those were relaxed by a learned potential and then loosely by DFT, which in a few left the potential's cell as it was.", "The states at the Fermi level are averaged over about 0.1 eV.", "The formation energy is relative to fcc Sr (ferromagnetic in r²SCAN, unlike the real metal; the moments lower that metal by about 8 meV per Sr atom) and grey Sn.", "r²SCAN puts grey tin, the reference for Sn, about 0.1 eV per atom too far below white tin, the metal (against the real difference in Mehl et al., arXiv:2010.07168). So a metal's formation energy can be about 0.1 eV too high for each Sn atom, as our fit to measured intermetallics also finds, with a wide scatter. That changes its energy above the hull only where elemental Sn is a competing phase."], "structure": {"cell": {"a": 9.468, "b": 4.522, "c": 6.506}, "sites": [["Sr", "4c", 0.1813, 0.25, 0.1185], ["Sn", "4c", 0.0427, 0.25, 0.6297]], "relaxed_in": "r²SCAN", "before_relaxation": {"source": "a guess, made by putting other elements into another crystal's structure, and relaxing or resizing it with learned potentials", "space_group": "Pnma", "cell": {"a": 9.42, "b": 4.558, "c": 6.486}, "sites": [["Sr", "4c", 0.1806, 0.25, 0.1217], ["Sn", "4c", 0.0462, 0.25, 0.6287]]}}, "values": {"formation_energy_eV_per_atom": -0.778, "energy_above_hull_meV_per_atom": 16, "cohesive_energy_eV_per_atom": 3.31, "band_gap_eV": 0.0, "states_at_fermi_level_per_eV_per_atom": 0.31, "unenhanced_sommerfeld_coefficient_mJ_per_K2_per_mol_of_atoms": 0.74, "density_g_per_cm3": 4.92, "volume_Å3_per_atom": 34.82, "magnetic_order": "none", "formation_energy_with_spin_orbit_eV_per_atom": -0.78, "band_gap_with_spin_orbit_eV": 0.0, "states_at_fermi_level_with_spin_orbit_per_eV_per_atom": 0.32, "dimensions_of_bonding": 3, "is_polar": false, "nearest_neighbours_Å": {"Sn–Sn": 2.93, "Sr–Sn": 3.44}, "neighbours": {"Sr": "7 Sn at 3.44 to 3.78 Å and 4 Sr at 4.17 Å", "Sn": "2 Sn at 2.93 Å (101° apart) and 7 Sr at 3.44 to 3.78 Å"}, "lowest_mixture_of_other_formulas": [{"formula": "Sr5Sn4", "space_group": "C2/m", "share_of_atoms": 0.75, "formation_energy_eV_per_atom": -0.757, "structure_is_from": "Alexandria"}, {"formula": "SrSn2", "space_group": "P6_3mc", "share_of_atoms": 0.25, "formation_energy_eV_per_atom": -0.604, "structure_is_by_analogy": true}], "energy_above_that_mixture_meV_per_atom": -60}, "measured": ["Measured on SrSn (CrB type, Cmcm): density 5.02 g/cm³ (X-ray diffraction).", "Measured on SrSn (Cmcm): volume 34.25 Å³/atom (diffraction).", "Measured on SrSn (Cmcm): volume 33.92 Å³/atom (diffraction)."], "notes_on_the_results": {"notes": ["The crystal lies 16 meV per atom above another structure of this formula, a measured one (COD 1541229) in space group Cmcm. That structure has a formation energy of −0.795 eV per atom and 34.9 Å³ per atom, and is listed with 4 atoms in its primitive cell. On its own mesh of k-points, that structure's gap is zero in r²SCAN.", "The relaxed crystal is itself among the listed phases, one built by analogy with a form of SrSi.", "No moments survive from a start with parallel spins."]}, "run_times": {"relaxation_and_ground_state": ["The learned potential PET-MAD, first guess at the structure, which DFT may not use (8 atoms): 11 s on 4 vCPUs (AMD EPYC).", "r²SCAN single point, 4 runs (8 atoms): from 10 s (120 k-points, light settings) to 21 s (320 k-points) on 4 vCPUs (AMD EPYC), summing to 61 s.", "r²SCAN relaxation (8 atoms, 140 k-points, 7 steps): 13 s on 16 vCPUs (AMD EPYC).", "r²SCAN single point with band energies (8 atoms, 168 k-points, bands at 162 k-points): 13 s on 16 vCPUs (AMD EPYC).", "r²SCAN single point with density of states (8 atoms, 105 k-points, 840-point k-mesh for the density of states): 8 s on 16 vCPUs (AMD EPYC).", "r²SCAN+SOC single point with density of states (8 atoms, 105 k-points, 840-point k-mesh for the density of states): 26 s on 16 vCPUs (AMD EPYC).", "Together these used 21 vCPU-minutes."]}}